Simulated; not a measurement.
{"formula": "Ca2Pt3CuAl4", "space_group": "P-4m2", "property": "optical response and colour of a metal", "method": {"name": "r²SCAN", "program": "dft", "known_error": "In our tests on 21 metals, its reflectance near 633 nm missed the measured one by 4 percentage points in the median, but by 19 to 28 in copper, TiN and AuAl₂, and in an earlier test by 38 in VN."}, "notes": ["The spectrum is that of independent particles, without local fields or spin–orbit coupling. The free electrons' damping isn't calculated, but taken as 0.1 eV. The transitions between bands are smeared by 0.1 eV, and their lifetimes, which would smooth peaks and dips, are left out.", "A reflectance is a flat surface's at normal incidence, and the colour is that of its mirror reflection in daylight. They and ε are means over polarisations. The film is free-standing and has that mean ε, and the sunlight is AM1.5G. The sphere is far smaller than the wavelength, and a value for a range is a mean over photon energy.", "The lowest plasmon is taken as the first energy at which ε₁ rises through zero with an ε₂ under 2, or under 5 if that zero is sharp. The strongest peak of energy loss can lie far higher. Over 8 eV ε₁ often grazes zero, so the plasmon can be many eV wide, and another zero could have counted. Its energy hasn't been tested against measurement."], "structure": {"cell": {"a": 4.26, "c": 10.201}, "sites": [["Ca", "2g", 0, 0.5, 0.2438], ["Pt", "1a", 0, 0, 0], ["Pt", "2g", 0, 0.5, 0.6342], ["Cu", "1b", 0.5, 0.5, 0], ["Al", "1c", 0.5, 0.5, 0.5], ["Al", "1d", 0, 0, 0.5], ["Al", "2g", 0, 0.5, 0.8777]], "relaxed_in": "r²SCAN", "starting_structure": "a calculated one from the Alexandria database"}, "values": {"unscreened_plasma_energy_of_free_electrons_eV": 4.8, "least_unscreened_plasma_energy_over_polarisations_eV": 3.58, "polarisation_of_plasmon_and_onset": "across c", "lowest_plasmon_eV": 13.98, "interband_onset_eV": null, "reflectance_percent": {"450 nm": 65, "550 nm": 68, "633 nm": 73, "650 nm": 73}, "permittivity_at_633_nm": {"ε1": -14, "ε2": 12}, "interband_ε2": {"0.5 eV": 103, "0.75 eV": 70, "1 eV": 46, "1.25 eV": 32, "1.5 eV": 21, "2 eV": 11, "3 eV": 4.4, "5 eV": 6.2}, "plasmonic_quality_−ε1/ε2_at_633_nm": 1.2, "colour_CIELAB": {"L*": 87, "a*": 1, "b*": 3, "C*": 4}, "sunlight_absorbed_by_an_opaque_piece_percent": 27, "daylight_through_a_10_nm_film_percent": 34, "width_of_hyperbolic_range_eV": 0.0, "absorption_of_a_small_sphere_in_water_um2_per_um3": {"400 to 700 nm": 29, "700 to 1350 nm": 3.4}, "mean_interband_ε2_from_800_to_2500_nm": 50}, "ground_state": {"method": "r²SCAN", "program": "dft", "energy_above_hull_meV_per_atom": 16, "magnetic_order": "none"}, "notes_on_the_results": {"notes": ["The free electrons' plasma energy is 4.80 eV (5.3 across c and 3.6 along c). The plasmon is given for light polarised across c, where the crystal conducts best. That polarisation's ε₁ first rises through zero at 4.53 eV, but with an ε₂ of 4.1 that is too damped to count as a plasmon. With such a loss a zero counts only if its width is under a fifth of its energy, and this one's width is 1.59 eV. The lowest zero that is sharp, or has little loss, is the plasmon at 13.98 eV.", "Up to 8 eV, the mean ε₂ of the transitions between bands has a local peak of 6.2 at 5.1 eV. For light polarised across c, the ε₂ of the transitions between bands is already over 1 at 0.3 eV, the lowest energy that is looked at, so no onset is given. A clear window, in which it stays under 1 just above the plasmon, is looked for only where the plasmon lies under 5 eV.", "At 633 nm, by axis, ε is −11 + 12i across c and −19 + 12i along c. Depending on the polarisation, it reflects 69% across c and 80% along c, a contrast of 11 points.", "Between 0.5 and 5 eV, a small sphere of it in water absorbs with its most prominent peak at 3.14 eV, where its cross-section for each volume is 83 μm² per μm³ and ε is −3.2 + 2.8i for the polarisation that absorbs most. The sphere's plasmon needs ε₁ near −3.5 and a small ε₂.", "From 3.43 eV to 4.52 eV, ε₁ is negative for one polarisation and positive for another, and that is the widest of several such stretches. But to count as hyperbolic it has to be larger in size than ε₂ in both, and no such range is 0.05 eV wide. Within that stretch it comes nearest at 3.76 eV, where ε is −1.7 + 5.7i across c and 0.85 + 5.5i along c."]}, "run_times": {"this_property": ["r²SCAN single point with independent-particle optics (10 atoms, 294 k-points, 147-point k-mesh for the optics, 137 bands, k·p interpolation between the k-points): 91 s on 4 vCPUs (AMD EPYC)."]}}